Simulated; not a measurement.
{"title": "Be dissolved in Ru", "series": ["Be in elemental metals, on the host's site", "Guests in Ru, on the host's site"], "method": "Plane-wave PAW DFT in our DFT code, in a neutral periodic cell of the ideal crystal, of fixed size, at 0 K, with no zero-point energy or spin–orbit coupling. The learned potential PET-OMat-S 1.0 proposed starting structures, and gives none of the values. r²SCAN relaxed them with quicker settings: a 3×3×2 k-mesh, a smearing of 0.2 eV, coarser grids, larger cores for a host's late metals, and plane waves that fade out around 390 eV. r²SCAN's energies are single points at those structures, on a 6×6×5 mesh (interpolated from a coarser one) with that cutoff at 450 eV and a search for lower electronic and magnetic states, and are extrapolated from a smearing of 0.1 eV to none. PBEsol, RPBE and optB86b-vdW gave single points on the coarse mesh, with spin only where r²SCAN has moments and with those structures stretched to each one's own lattice, and take r²SCAN's correction for the mesh.", "definitions": "A solution energy is that of putting one guest atom in the crystal, and is positive where that costs energy. The guest comes from hexagonal close-packed Be. A removed host atom joins the host. A relaxation volume is by how much the defect would swell the crystal at a fixed shape (which the bulk modulus also assumes), from the cell's pressure. The strain energy is roughly what that swelling would take off the solution energy, and hasn't been taken off. A route's highest saddle includes the making of any vacancy, and so is its activation energy in equilibrium, along its easiest direction. Routes and sites that aren't listed aren't compared, and may be lower.", "known_errors": "These solution energies haven't been checked against measurements. In metals, solutes' activation energies by vacancies were on average 6% off the measured ones, and their differences 74%. That misses our mark for the differences. In tests, a final mesh 1.6 times as dense moved 9 solution energies by 0.03 eV on average (0.9% of their size, and 0.06 eV at most). Cells of twice the size moved 15 solution energies by 0.05 eV on average (1.4% of their size, and 0.19 eV at most). VASP in our DFT code's place moved 9 solution energies by 0.01 eV on average (0.3% of their size, and 0.03 eV at most).", "host": {"name": "Ru", "structure": "hexagonal close-packed", "space_group": "P6_3/mmc (194)", "r²SCAN lattice constants, Å": [2.704, 2.704, 4.263], "r²SCAN bulk modulus, GPa": 338, "supercell": "96 sites, at least 10.82 Å from their images"}, "sites": {"on the Ru site": {"solution energy, eV": {"r²SCAN": 0.49, "PBEsol": 0.54, "RPBE": 0.42, "optB86b-vdW": 0.54}, "agreement": "r²SCAN, PBEsol, RPBE and optB86b-vdW put it from 0.42 to 0.54 eV, a spread of 24% of r²SCAN's value.", "in r²SCAN": {"guest's nearest atoms' distances, Å": {"Ru": [2.62, 2.62, 2.62, 2.63, 2.63, 2.63, 2.7, 2.7, 2.7, 2.7, 2.7, 2.7]}, "guest's Bader charge, e": 1.43, "guest's Bader volume, Å³": 3.1, "guest's moment, μB": 0.0, "relaxation volume, Å³": -3.0, "those distances in the perfect crystal, Å": {"Ru": [2.64, 2.64, 2.64, 2.64, 2.64, 2.64, 2.7, 2.7, 2.7, 2.7, 2.7, 2.7]}, "guest's distance from the site, Å": 0.0, "largest move of a host atom, Å": 0.02, "strain energy of the fixed cell, eV": 0.01, "atoms around the guest (x y z from it, Å)": "Ru 0.00 1.54 -2.12; Ru 1.33 -0.77 -2.13; Ru -1.34 -0.77 -2.12; Ru 1.33 -0.77 2.13; Ru 0.00 1.54 2.13; Ru -1.34 -0.77 2.13; Ru 1.34 -2.34 0.00; Ru 2.70 0.01 0.00; Ru 1.35 2.34 0.00; Ru -2.70 0.01 0.00; Ru -1.35 -2.34 0.00; Ru -1.36 2.34 0.00"}}}, "compared": {"each route's highest saddle over the guest on its lowest site, eV": {"by vacancies": {"r²SCAN": 4.27, "PBEsol": 4.55, "RPBE": 3.97, "optB86b-vdW": 4.33}}}, "run_times": ["r²SCAN relaxation of the perfect supercell, in our DFT code (96 atoms): 94 s on 16 vCPUs (AMD EPYC).", "r²SCAN single points at the full cutoff, on the fine mesh with a search for lower electronic states, and on the coarse mesh, in our DFT code (96 atoms): 882 s on 16 vCPUs (AMD EPYC).", "single points in PBEsol, RPBE, optB86b-vdW, in our DFT code (96 atoms): 190 s on 8 vCPUs (AMD EPYC).", "relaxations of a reference crystal or molecule in each functional, in our DFT code, 4 runs (2 atoms): 6 to 18 s each on 8 vCPUs (AMD EPYC, Intel Xeon).", "a search for single sites' forms with the learned potential PET-OMat-S 1.0, which only proposes structures (96 atoms): 40 s on 4 vCPUs (Intel Xeon).", "r²SCAN relaxations of one site, in our DFT code (96 atoms): 89 s on 8 vCPUs (AMD EPYC).", "r²SCAN single points at the full cutoff, on the fine mesh with a search for lower electronic states, and on the coarse mesh, in our DFT code (96 atoms): 66 s on one H100.", "single points in PBEsol, RPBE, optB86b-vdW, in our DFT code (96 atoms): 11 s on one H100."]}